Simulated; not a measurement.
{"formula": "K4B10O15(OH)4", "space_group": "C2/c", "property": "point defect", "of": {"defect": "Ba on K's site", "site": ["K", "8f", 0.0611, 0.1333, 0.4326]}, "method": {"name": "HSE06 supercell at one k-point, with the atoms held where r²SCAN left them after a search in PBEsol, and corrected for its size", "program": "VASP 6.6.1, with our DFT code for the band gap and the permittivities, and pydefect 0.10.1 for the correction"}, "notes": ["Charges from +1 to −1 were calculated, in a supercell of 148 atoms whose images lie 9.6 Å apart. There, at one mean-value k-point, away from Γ, VASP relaxed twelve defect structures with PBEsol, and then, with r²SCAN, the best at each charge that the defect held. A relaxation stops, often at its first step in the second functional, once it is predicted to gain under 4 meV more in the first or 8 meV in the second, and that gain is counted. One that runs out of steps may have up to 50 meV left. The size correction (after Kumagai and Oba) uses a static permittivity of 4.8 to 5.6 by axis. Of two sites it is on the one that is lowest at a charge of +1, by 0.32 eV in PBEsol. Its other charges were started only there, and on another site its levels may differ.", "This Ba has its usual valence at a charge of +1, so at −1 the last electrons may be trapped on the host's atoms beside it. Only the nearest neighbours are listed, so longer bonds may be left out.", "The remaining notes are on the crystal's structure and ground state.", "The gap in r²SCAN is typically 20 to 30% too narrow, by our tests."], "caution": "Some of these results are doubtful; see the notes after them.", "values": {"host_band_gap_eV": 7.01, "stable_charges": null, "transition_levels": [{"charges": "+1/-1", "above_valence_band_eV": null, "below_conduction_band_eV": null}]}, "structure": {"cell": {"a": 18.021, "b": 6.852, "c": 13.239, "beta": 95.19}, "sites": [["K", "8f", 0.0611, 0.1333, 0.4326], ["K", "8f", 0.2162, 0.3907, 0.347], ["H", "8f", 0.0625, 0.3428, 0.2239], ["H", "8f", 0.1684, 0.0912, 0.8451], ["B", "8f", 0.036, 0.34, 0.83], ["B", "8f", 0.0828, 0.1569, 0.6879], ["B", "8f", 0.109, 0.3909, 0.9977], ["B", "8f", 0.1303, 0.1645, 0.1453], ["B", "8f", 0.2259, 0.4038, 0.0993], ["O", "4e", 0, 0.5392, 0.25], ["O", "8f", 0.019, 0.2063, 0.6299], ["O", "8f", 0.0731, 0.4598, 0.9104], ["O", "8f", 0.0887, 0.2327, 0.0495], ["O", "8f", 0.0939, 0.2267, 0.233], ["O", "8f", 0.0957, 0.2191, 0.7866], ["O", "8f", 0.136, 0.0474, 0.6455], ["O", "8f", 0.1739, 0.4949, 0.0317], ["O", "8f", 0.2049, 0.0123, 0.8883], ["O", "8f", 0.2089, 0.2414, 0.1503]], "relaxed_in": "r²SCAN", "starting_structure": "a measured one from the Crystallography Open Database"}, "ground_state": {"method": "r²SCAN", "program": "our DFT code", "energy_above_hull_meV_per_atom": 0, "magnetic_order": "none"}, "notes_on_the_results": {"notes": ["VASP then ran HSE06 on two of the defect's structures and on the perfect cell, with the atoms held. Those are the states that were stable in r²SCAN or might become so, and the hybrid hasn't tested any other charge. The valence-band top is the perfect cell's highest level, moved by r²SCAN's step from its k-point to the true top, and the gap of 7.0 eV is HSE06's by our DFT code.", "The study in r²SCAN has these doubts. At a charge of −1, but for the move of the conduction-band bottom to HSE06's, electrons are bound hardly more deeply than in the perfect crystal, if at all, and may lie on the host. So that charge isn't counted. Whether a charge more negative than 0 is stable isn't known, since that turns on an energy that this method can't give. The hybrid ran only on its structures, so a level beside a charge of −1 isn't settled here either.", "As the Fermi level rises through the gap, the defect's charge seems to go from +1 to −1. (+1/−1) isn't settled: at a charge of 0, the search for a trapped electron found only one that has at most a quarter of its orbital on any one atom, and whose depth this method can't give. Such a carrier can still be a small polaron that one atom shares with its neighbours. By r²SCAN or r²SCAN+rVV10, with the self-interaction taken out, most that we examined had over two thirds of their orbital on seven atoms. Whatever that state's energy, the charges +1 and −1 cross 5.70 eV above the valence-band top and 1.31 eV below the conduction-band bottom, so the donor level is at least that deep. The charge of −1 may not be stable at all, since the state at a charge of 0 may lie lower.", "Counting from the valence-band top, the study from r²SCAN's energies, in the same gap, has (+1/−1) unsettled at 5.69 eV. Not all of that study's levels are settled.", "At a charge of +1, it has 10 O at 2.79 to 3.26 Å, 3 H at 2.86 to 3.22 Å, 10 B at 3.37 to 3.86 Å and 2 K at 3.57 to 3.70 Å, where K had 3 H at 2.80 to 3.24 Å, 10 O at 2.81 to 3.45 Å, 10 B at 3.37 to 3.87 Å and 2 K at 3.48 to 3.57 Å. At a charge of −1, it has 10 O at 2.68 to 3.28 Å, 3 H at 2.94 to 3.15 Å, 10 B at 3.37 to 3.93 Å and 2 K at 3.56 to 3.73 Å, where K had 3 H at 2.80 to 3.24 Å, 9 O at 2.81 to 3.19 Å, 10 B at 3.37 to 3.87 Å and 2 K at 3.48 to 3.57 Å, and 2 B atoms have moved 0.8 to 0.9 Å off their sites.", "HSE06 often makes so wide a gap too narrow, by a few tenths of an eV or, in the widest, by over 2 eV, so levels may lie further from one edge or both than is given, and one just inside the true gap may be missed."], "on_the_method": {"known_error": "Twenty donors' levels were 0.13 eV from measured ones on average, but the eight deeper than 0.1 eV were 0.3 off and the worst 1.2."}}, "run_times": {"this_property": ["Our DFT code, r²SCAN single point (74 atoms, 15 k-points): 25 s on 16 vCPUs (Intel Xeon).", "Our DFT code, HSE06 single point with band energies (74 atoms, 9 k-points, bands at 1 k-point): 3.9 min on 32 vCPUs (Intel Xeon).", "Our DFT code, r²SCAN single point with band energies (74 atoms, 30 k-points, bands at 4 k-points): 21 s on 16 vCPUs (Intel Xeon).", "Our DFT code, r²SCAN DFPT Γ-point phonons, permittivity and Born charges with their ground state (74 atoms, 15 k-points, further k-points of its own for the field's response): 6.8 min on 16 vCPUs (Intel Xeon).", "pydefect, finite-size charge corrections, 21 runs: 1 to 4 s each on 4 vCPUs, summing to 53 s.", "Its runs, timed or not, include those on the perfect crystal, and the semilocal search for the defect's structures."]}}